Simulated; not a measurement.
{"formula": "Ca3PtSn3Bi2", "space_group": "P-62m", "property": "Bader charges", "method": {"name": "r²SCAN+rVV10, with Bader's analysis of the density", "program": "our DFT code", "known_error": "In our tests on over 100 crystals, our DFT code's and VASP's mean charges of an element differed by 0.01 e in the median, and by about 0.3 e at most, in perchlorates, where our DFT code's match a calculation with all the electrons."}, "notes": ["A Bader charge is not an oxidation state: in a salt it's usually smaller, and in an alloy it also counts how the atoms share the space.", "Our own script averages the atoms' charges, and gives any maximum of the density on a bond between two like atoms of a non-metal or metalloid to those atoms.", "Electrons between the atoms, as in an electride, count as an atom's unless the density has a maximum there.", "The values leave out spin–orbit coupling."], "structure": {"cell": {"a": 8.09, "c": 4.359}, "sites": [["Ca", "3f", 0.3825, 0, 0], ["Pt", "1a", 0, 0, 0], ["Sn", "3g", 0.7754, 0, 0.5], ["Bi", "2d", "1/3", "2/3", 0.5]], "relaxed_in": "r²SCAN+rVV10", "starting_structure": "a calculated one from the Alexandria database"}, "values": {"mean_charges_e": {"Ca": 1.39, "Pt": -1.44, "Sn": -0.13, "Bi": -1.18}, "mean_basin_volumes_Å3": {"Ca": 15.3, "Pt": 27.1, "Sn": 29.6, "Bi": 42.6}}, "ground_state": {"method": "r²SCAN+rVV10", "program": "our DFT code", "energy_above_hull_meV_per_atom": 71, "magnetic_order": "none"}, "run_times": {"this_property": ["Our DFT code, r²SCAN+rVV10 single point with Bader charges (9 atoms, 432 k-points): 45 s on 4 vCPUs (AMD EPYC)."]}}